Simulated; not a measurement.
{"formula": "Ni5CuGe2", "space_group": "Pbam", "property": "relaxed structure and formation energy", "method": {"name": "r²SCAN", "program": "dft", "known_error": "On alloys and other crystals with few anions or none in our tests, it missed measured formation enthalpies by 0.05 eV per atom and volumes by 1.5% on average. Its competing phases and elements may have used any of our builds. Put on one zero, their energies agreed within 0.13 meV per atom in nine of ten, but about one magnetic run in fifty ended in another state."}, "notes": ["A learned potential took the relaxation's first steps, and DFT finished it. No distortion of lower symmetry was looked for, except any that an order of spins or orbitals brings, so the crystal may be unstable against one.", "The hull is built from a list of measured and predicted phases of these elements, in the same method. Most of those were relaxed by a learned potential and then loosely by DFT, which in a few left the potential's cell as it was.", "In our tests the cohesive energies of 22 transition metals missed by 0.4 eV per atom on average, and a compound carries its elements' errors in proportion.", "The states at the Fermi level are averaged over about 0.1 eV.", "A label such as Ni1 counts that element's sites, in the structure's order.", "The formation energy is relative to ferromagnetic fcc Ni, fcc Cu and diamond Ge.", "Our list of phases has no other structure of this formula, so none was compared."], "values": {"formation_energy_eV_per_atom": -0.201, "energy_above_hull_meV_per_atom": 19, "cohesive_energy_eV_per_atom": 4.57, "band_gap_eV": 0.0, "states_at_fermi_level_per_eV_per_atom": 0.42, "unenhanced_sommerfeld_coefficient_mJ_per_K2_per_mol_of_atoms": 0.99, "density_g_per_cm3": 9.31, "volume_Å3_per_atom": 11.2, "magnetic_order": "none", "dimensions_of_bonding": 3, "is_polar": false, "nearest_neighbours_Å": {"Ni–Ge": 2.46, "Ni–Cu": 2.47}, "neighbours": {"Ni1": "4 Ge at 2.50 Å, 2 Cu at 2.50 Å and 6 Ni (2 at 2.51 and 4 at 2.53 Å) [cuboctahedron]", "Ni2": "1 Cu at 2.49 Å, 4 Ge at 2.49 Å and 7 Ni at 2.50 to 2.54 Å [cuboctahedron]", "Ni3": "4 Ge at 2.46 to 2.54 Å, 2 Cu at 2.47 Å and 6 Ni (2 at 2.52, 2 at 2.53 and 2 at 2.54 Å) [cuboctahedron]", "Cu": "8 Ni (4 at 2.47, 2 at 2.49 and 2 at 2.50 Å) and 4 Ge at 2.60 Å [cuboctahedron]", "Ge": "10 Ni at 2.46 to 2.54 Å and 2 Cu at 2.60 Å [cuboctahedron]"}, "shortest_distances_of_other_pairs_Å": {"Ge–Ge": 3.45, "Cu–Cu": 3.58}, "lowest_mixture_of_other_formulas": [{"formula": "Ni3Ge", "space_group": "Pm-3m", "share_of_atoms": 0.625, "formation_energy_eV_per_atom": -0.244, "structure_is_from": "the Materials Project"}, {"formula": "Ni5Ge3", "space_group": "C2/c", "share_of_atoms": 0.25, "formation_energy_eV_per_atom": -0.27, "structure_is_from": "the Materials Project"}, {"formula": "Cu", "share_of_atoms": 0.125}], "energy_above_that_mixture_meV_per_atom": 19}, "structure": {"cell": {"a": 5.005, "b": 9.987, "c": 3.584}, "sites": [["Ni", "2a", 0, 0, 0], ["Ni", "4g", 0.0182, 0.2513, 0], ["Ni", "4h", 0.2384, 0.6216, 0.5], ["Cu", "2c", 0, 0.5, 0], ["Ge", "4h", 0.2302, 0.8691, 0.5]], "relaxed_in": "r²SCAN", "before_relaxation": {"source": "a calculated one from the Alexandria database", "space_group": "Pbam", "cell": {"a": 5.074, "b": 10.132, "c": 3.616}, "sites": [["Ni", "2a", 0, 0, 0], ["Ni", "4g", 0.0179, 0.251, 0], ["Ni", "4h", 0.2378, 0.6219, 0.5], ["Cu", "2c", 0, 0.5, 0], ["Ge", "4h", 0.2299, 0.8693, 0.5]]}}, "notes_on_the_results": {"notes": ["The relaxed crystal is itself among the listed phases, one from Alexandria.", "No lower state came from starting with parallel spins."]}, "run_times": {"relaxation_and_ground_state": ["The learned potential PET-OMat, first guess at the structure, which DFT may not use (16 atoms): 8 s on 4 vCPUs (AMD EPYC).", "r²SCAN single point, 2 runs (16 atoms): 18 s (180 k-points, light settings) and 20 s (60 k-points, spin-polarised) on 4 vCPUs (Intel Xeon).", "r²SCAN single point, 3 runs (16 atoms): from 8 s (180 k-points, spin-polarised, light settings) to 32 s (512 k-points) on 16 vCPUs, summing to 48 s.", "r²SCAN relaxation (16 atoms, 216 k-points, 6 steps): 20 s on 16 vCPUs (Intel Xeon).", "r²SCAN single point with band energies (16 atoms, 240 k-points, bands at 224 k-points): 21 s on 16 vCPUs (Intel Xeon).", "Together these used 27 vCPU-minutes."]}}